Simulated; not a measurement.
{"formula": "LuF3", "space_group": "Pm-3m", "property": "band gap", "method": {"name": "HSE06, without phonons or spin–orbit coupling, but for the values that name the coupling", "program": "dft"}, "notes": ["The change that spin–orbit coupling makes to the gap is from HSE06 made self-consistent with it.", "The remaining notes are on the crystal's structure and ground state.", "r²SCAN puts Lu's filled 4f levels above fluorine's 2p band, so a fluoride's gap can be too narrow in r²SCAN. In our tests two Lu fluorides' gaps lay 1.2 to 1.3 eV under those with Y in place of Lu, against 0.2 to 0.3 in HSE06."], "caution": "The crystal's structure or ground state is in some doubt; see the notes after the results.", "values": {"band_gap_eV": 8.97, "gap_type": "direct", "valence_top_at": "Γ", "conduction_bottom_at": "Γ", "least_direct_gap_eV": 8.97, "band_gap_with_spin_orbit_eV": 8.69, "least_direct_gap_with_spin_orbit_eV": 8.69}, "structure": {"cell": {"a": 4.265}, "sites": [["Lu", "1a", 0, 0, 0], ["F", "3d", 0.5, 0, 0]], "relaxed_in": "r²SCAN", "starting_structure": "a calculated one from the Alexandria database"}, "ground_state": {"method": "r²SCAN", "program": "dft", "energy_above_hull_meV_per_atom": 79, "band_gap_eV": 6.65, "magnetic_order": "none"}, "notes_on_the_results": {"notes": ["The remaining notes are on the crystal's structure and ground state.", "The crystal lies 79 meV per atom above another structure of this formula, one built by analogy with a form of ErF₃, in space group Pnma."], "on_the_method": {"known_error": "In our tests on 19 halides to which it gave over 6 eV, HSE06 was 2 eV narrower than the measured gap on average."}}, "run_times": {"this_property": ["HSE06 single point with band energies (4 atoms, 54 k-points, bands at 2 k-points): 3 s on 16 vCPUs (AMD EPYC).", "r²SCAN+SOC single point with band energies (4 atoms, 5×5×5 k-mesh, with a search for the band edges over many further k-points): 7 s on 4 vCPUs (Intel Xeon).", "HSE06+SOC single point (4 atoms, 54 k-points): 15 s on 16 vCPUs (Intel Xeon).", "Together these used 5.3 vCPU-minutes."]}}